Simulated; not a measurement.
{"formula": "Cu2MnGeTe2S2", "space_group": "Fmm2", "property": "magnetic ordering temperature, exchange couplings and magnons", "method": {"name": "r²SCAN fit to collinear orders' energies, with a classical Monte Carlo", "program": "The DFT code and UppASD 6.0.2", "known_error": "On insulators in our tests, it came within a quarter of the measured ordering temperature for 8 of 17, and was mostly too high."}, "notes": ["The couplings are from the energies of collinear orders, with the relaxed crystal held. 16 runs were made, in cells of up to 32 atoms. The k-meshes have 30 to 75 points.", "The Curie–Weiss temperature is much rougher than an ordering temperature, and can have the wrong sign where couplings compete.", "With the same couplings, quantum spins S would have mean-field and Curie–Weiss temperatures (S + 1)/S times as large as these classical ones.", "For Cr, Mn, Fe and Ni, r²SCAN's couplings are about 1.2 to 2.2 times too strong (judging by Alaei et al., arXiv:2504.15764). Classical spins order too low, which partly hides that in the temperature.", "The values leave out spin–orbit coupling.", "The remaining notes are on the crystal's structure and ground state.", "r²SCAN can choose the wrong magnetic order, or give one to a crystal that really has none."], "caution": "Some of these results are doubtful; see the notes after them.", "structure": {"cell": {"a": 8.095, "b": 8.122, "c": 11.183}, "sites": [["Cu", "8b", 0.25, 0.25, 0], ["Mn", "4a", 0, 0, 0.1909], ["Ge", "4a", 0, 0, 0.7198], ["Te", "8c", 0, 0.246, 0.3574], ["S", "8d", 0.2284, 0, 0.5955]], "relaxed_in": "r²SCAN", "starting_structure": "a calculated one from the Open Quantum Materials Database"}, "values": {"neel_temperature_K": null}, "ground_state": {"method": "r²SCAN", "program": "dft", "energy_above_hull_meV_per_atom": 84, "magnetic_order": "antiferromagnetic"}, "notes_on_the_results": {"notes": ["The fit is too poor for any of the figures below to be given as a value. Such a misfit comes from couplings of more than two spins, from orbitals that are filled differently in different orders, or from longer couplings than could be fitted.", "They are fitted to E = −Σ J e·e over pairs of unit vectors, so a positive J favours parallel spins. There are 5 couplings, out to 8.1 Å, which take in those of longer bonds. Of the couplings, 2 are too small to tell from none, and taken as none. The fit misses the energies by 2.6 meV per spin, where those energies span 20 meV per spin. The spins are Mn 5.0 μB, by the orders' net moments.", "The chief couplings in meV, each with the first atom's number of such neighbours and how their spins lie: Mn–Mn −1.74 (4 at 5.73 Å, half opposed), −2.93 (2 at 8.10 Å, opposed), −3.97 (2 at 8.12 Å, opposed).", "All of one atom's couplings add up to: Mn +13.8 meV. In such a sum each counts as positive where it favours this order. In the model, parallel spins lie 17 meV per spin above this order, with the structure held.", "In the model this order is stable against every small turn, so no spiral, canting or other order lies lower.", "In a classical Monte Carlo (UppASD) it orders at 23 K, against 53 K in mean field. In one direction its order has next to no stiffness, since its layers or chains are hardly coupled or since couplings cancel, and a lone layer or chain of such spins never quite orders. So the Monte Carlo's figure is only an estimate: the temperature at which the order spreads across the finite sample that was simulated, or across one of its layers. Whether and where the real crystal orders would depend on its anisotropy and on quantum fluctuations, which are left out. The Curie–Weiss temperature is −80 K for these classical spins.", "Magnons, by UppASD's linear spin-wave theory without anisotropy: their band is 6.9 meV wide, and long waves travel at 6.1 km/s in the fastest direction. The long waves' speed in the slowest direction couldn't be settled. But the long waves depend too much on distant couplings for that to be given as a value.", "The remaining notes are on the crystal's structure and ground state.", "Without a U, the gap in r²SCAN of a compound with moments on an open d shell can be several times too narrow."]}, "run_times": {"this_property": ["r²SCAN single point, 10 runs (spin-polarised): from 14 s (32 atoms, 32 k-points) to 70 s (32 atoms, 30 k-points) on 16 vCPUs, summing to 5.3 min.", "r²SCAN single point, 6 runs (16 atoms, spin-polarised): from 28 s (60 k-points) to 33 s (75 k-points) on 4 vCPUs (AMD EPYC), summing to 3.0 min.", "UppASD, classical Heisenberg Monte Carlo temperature scan with the model's ground state and spin waves (2 spins and 8 couplings per cell, supercells of some thousands of spins): 54 s on 16 vCPUs (AMD EPYC).", "Together these used 1.9 vCPU-hours."]}}